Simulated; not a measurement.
{"formula": "NaCrSnS4", "space_group": "Pm", "property": "Mössbauer parameters", "of": {"nucleus": "119Sn"}, "method": {"name": "r²SCAN", "program": "dft", "known_error": "In our tests its isomer shifts missed 27 measured ones by 0.12 mm/s on average, and its splittings were typically a quarter off, and too large for tin(II)."}, "notes": ["The parameters are for atoms at rest. Velocities are for the γ ray of 23.87 keV. The splitting has the sign of eQVzz, for the excited level's tabulated quadrupole moment Q of −132 mb (Stone, IAEA, INDC(NDS)-0833, 2021).", "The hyperfine field rests on the calculated magnetic order, leaves out its orbital and dipolar parts, and isn't given as a value. At Sb in Pd₂MnSb it was 15% too large (Phys. Rev. C 13, OSTI 7362589).", "The isomer shift is against CaSnO₃ or SnO₂, from the density at the nucleus by a straight line that is fitted to the measured shifts of 27 sites. How well it ranks similar crystals hasn't been tested.", "Spin–orbit coupling is left out, which can move the gradients at and beside Sn. In our tests it moved some heavy elements' by next to nothing, and Bi's in Bi₂Se₃ by over half.", "The gradients are those of the magnetic state, whose order, uneven filling of the orbitals or slight distortion can give a site a gradient or an asymmetry that the structure's symmetry forbids.", "The remaining notes are on the crystal's structure and ground state.", "r²SCAN can choose the wrong magnetic order, or give one to a crystal that really has none."], "caution": "The crystal's structure or ground state is in some doubt; see the notes after the results.", "structure": {"cell": {"a": 6.212, "b": 3.627, "c": 7.22, "beta": 107.78}, "sites": [["Na", "1a", 0, 0, 0], ["Cr", "1a", 0.1444, 0, 0.5112], ["Sn", "1b", 0.6436, 0.5, 0.4997], ["S", "1a", 0.5402, 0, 0.7077], ["S", "1a", 0.7563, 0, 0.2985], ["S", "1b", 0.0587, 0.5, 0.7053], ["S", "1b", 0.224, 0.5, 0.3127]], "relaxed_in": "r²SCAN", "starting_structure": "a calculated one, made by putting other elements into a structure from the Materials Project or the Crystallography Open Database and relaxing it with the learned potential PET-OMat"}, "values": {"sites": {"Sn": {"isomer_shift_mm_per_s": 1.15, "quadrupole_splitting_mm_per_s": -0.08, "Vzz_1e21_V_per_m2": 0.93, "asymmetry": 0.22, "Vzz_axis": "at 56° to its shortest bond (to S)", "contact_hyperfine_field_T": null}}}, "ground_state": {"method": "r²SCAN", "program": "dft", "energy_above_hull_meV_per_atom": 7, "magnetic_order": "antiferromagnetic"}, "notes_on_the_results": {"notes": ["At Sn the calculation gives a contact hyperfine field of size 1.4 T.", "By Löwdin's projections, Sn's valence shell holds 1.17 s and 1.98 p electrons, of which the p orbital along the axis of Vzz holds 0.66 electrons, and the two across it 0.66 each on average. These counts move charge from anions to cations, so they compare only between sites with like neighbours, and to about 0.03 electron. In our tests an imbalance of under 0.2 electron followed the gradient poorly. In a few test crystals an s electron was worth about +3.6 mm/s of shift, and a p electron −0.4.", "The remaining notes are on the crystal's structure and ground state.", "The crystal lies 7 meV per atom above another structure of this formula, one from our own calculations in space group P2/m.", "Without a U, the gap in r²SCAN of a compound with moments on an open d shell can be several times too narrow."]}, "run_times": {"this_property": ["r²SCAN single point with electric field gradients (14 atoms, 120 k-points, spin-polarised): 20 s on 16 vCPUs (Intel Xeon).", "r²SCAN single point (14 atoms, 120 k-points, spin-polarised): 47 s on 16 vCPUs (Intel Xeon).", "Together these used 18 vCPU-minutes."]}}